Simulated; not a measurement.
{"formula": "IrZn3", "space_group": "I4/mmm", "property": "relaxed structure and formation energy", "method": {"name": "r²SCAN", "program": "our DFT code", "known_error": "On alloys and other crystals with few anions or none in our tests, it missed measured formation enthalpies by 0.05 eV per atom and volumes by 1.5% on average. Its competing phases and elements may have used any of our builds. Put on one zero, their energies agreed within 0.13 meV per atom in nine of ten, but about one magnetic run in fifty ended in another state."}, "notes": ["A learned potential took the relaxation's first steps, and DFT finished it. No distortion of lower symmetry was looked for, except any that an order of spins or orbitals brings, so the crystal may be unstable against one.", "The values with spin–orbit coupling rest on a further run, with no atom moved. All the others leave it out. In our tests on six compounds, our DFT code and VASP differed by 0.01 eV per atom on average in the coupling's effect on the formation energy.", "The hull is built from a list of measured and predicted phases of these elements, in the same method. Most of those were relaxed by a learned potential and then loosely by DFT, which in a few left the potential's cell as it was.", "In our tests the cohesive energies of 22 transition metals missed by 0.4 eV per atom on average, and a compound carries its elements' errors in proportion.", "The states at the Fermi level are averaged over about 0.1 eV.", "A label such as Zn1 counts that element's sites, in the structure's order.", "The formation energy is relative to fcc Ir and hcp Zn."], "values": {"formation_energy_eV_per_atom": -0.266, "energy_above_hull_meV_per_atom": 10, "cohesive_energy_eV_per_atom": 3.15, "band_gap_eV": 0.0, "states_at_fermi_level_per_eV_per_atom": 0.31, "unenhanced_sommerfeld_coefficient_mJ_per_K2_per_mol_of_atoms": 0.73, "density_g_per_cm3": 11.88, "volume_Å3_per_atom": 13.57, "magnetic_order": "none", "formation_energy_with_spin_orbit_eV_per_atom": -0.254, "band_gap_with_spin_orbit_eV": 0.0, "states_at_fermi_level_with_spin_orbit_per_eV_per_atom": 0.31, "dimensions_of_bonding": 3, "is_polar": false, "nearest_neighbours_Å": {"Ir–Zn": 2.65, "Zn–Zn": 2.66}, "neighbours": {"Ir": "12 Zn (4 at 2.65, 4 at 2.68 and 4 at 2.71 Å) [cuboctahedron]", "Zn1": "4 Ir at 2.65 Å and 8 Zn (4 at 2.68 and 4 at 2.70 Å) [cuboctahedron]", "Zn2": "8 Zn (4 at 2.66 and 4 at 2.68 Å) and 4 Ir at 2.71 Å [cuboctahedron]", "Zn3": "8 Zn (4 at 2.66 and 4 at 2.70 Å) and 4 Ir at 2.68 Å [cuboctahedron]"}, "shortest_distances_of_other_pairs_Å": {"Ir–Ir": 3.7}, "lowest_mixture_of_other_formulas": [{"formula": "Ir3Zn10", "space_group": "Cm", "share_of_atoms": 0.75, "formation_energy_eV_per_atom": -0.266, "structure_is_by_analogy": true}, {"formula": "Ir4Zn9", "space_group": "I4/mmm", "share_of_atoms": 0.25, "formation_energy_eV_per_atom": -0.305, "structure_is_from": "our own calculations"}], "energy_above_that_mixture_meV_per_atom": 10}, "structure": {"cell": {"a": 3.785, "c": 15.154}, "sites": [["Ir", "4e", 0, 0, 0.1222], ["Zn", "4c", 0, 0.5, 0], ["Zn", "4d", 0, 0.5, 0.25], ["Zn", "4e", 0, 0, 0.3733]], "relaxed_in": "r²SCAN", "before_relaxation": {"source": "a calculated one from the Alexandria database", "space_group": "I4/mmm", "cell": {"a": 3.811, "c": 15.52}, "sites": [["Ir", "4e", 0, 0, 0.1231], ["Zn", "4c", 0, 0.5, 0], ["Zn", "4d", 0, 0.5, 0.25], ["Zn", "4e", 0, 0, 0.3744]]}}, "notes_on_the_results": {"notes": ["Another structure of this formula, one from OQMD in space group Pmmn, lies 1 meV per atom below the crystal, which counts as a tie, and has nearly the same volume.", "No lower state came from starting with parallel spins."]}, "run_times": {"relaxation_and_ground_state": ["The learned potential PET-MAD, first guess at the structure, which DFT may not use (8 atoms): 22 s on 4 vCPUs (AMD EPYC).", "Our DFT code, r²SCAN single point, 5 runs (8 atoms): from 6 s (72 k-points, spin-polarised) to 23 s (800 k-points) on 4 vCPUs (Intel Xeon), summing to 72 s.", "Our DFT code, r²SCAN relaxation (8 atoms, 400 k-points, 4 steps): 12 s on 4 vCPUs (Intel Xeon).", "Our DFT code, r²SCAN single point with band energies (8 atoms, 512 k-points, bands at 172 k-points): 29 s on 4 vCPUs (Intel Xeon).", "Our DFT code, r²SCAN single point with density of states (8 atoms, 243 k-points, 1,944-point k-mesh for the density of states): 23 s on 4 vCPUs (Intel Xeon).", "Our DFT code, r²SCAN+SOC single point with density of states (8 atoms, 243 k-points, 1,944-point k-mesh for the density of states): 13 s on 16 vCPUs (AMD EPYC).", "Together these used 14 vCPU-minutes."]}}